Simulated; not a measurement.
{"formula": "CrSbO4", "space_group": "I-4m2", "property": "band gap", "method": {"name": "HSE06, without phonons or spin–orbit coupling, but for the values that name the coupling", "program": "dft", "known_error": "In our tests on 44 magnetic insulators of 3d metals, HSE06 missed the measured gap, mostly an edge of absorption, by 0.7 eV on average, and was usually too wide."}, "notes": ["Whether the gap is direct is judged in the zone of the magnetic cell, which is twice as large as the crystal's primitive cell and folds its bands.", "Excitations within a partly filled d shell can absorb light far below this gap.", "That is with the moments along c, and is only an estimate, since a magnet's band edges may be other states in the two methods.", "The remaining notes are on the crystal's structure and ground state.", "r²SCAN+U can choose the wrong magnetic order, or give one to a crystal that really has none."], "values": {"band_gap_eV": 3.04, "gap_type": "indirect", "least_direct_gap_eV": 3.21, "band_gap_with_spin_orbit_eV": 3.05, "sizes_of_the_largest_moments_within_atomic_spheres_μB": {"Cr": 2.47}}, "structure": {"cell": {"a": 3.913, "c": 9.465}, "sites": [["Cr", "2a", 0, 0, 0], ["Sb", "2c", 0, 0.5, 0.25], ["O", "4e", 0, 0, 0.2099], ["O", "4f", 0, 0.5, 0.0434]], "relaxed_in": "r²SCAN+U (U = 1 eV on Cr)", "starting_structure": "a calculated one from the Materials Project"}, "ground_state": {"method": "r²SCAN+U", "program": "dft", "energy_above_hull_meV_per_atom": 104, "band_gap_eV": 1.62, "band_gap_with_spin_orbit_eV": 1.62, "magnetic_order": "antiferromagnetic"}, "notes_on_the_results": {"notes": ["The gap with spin–orbit coupling is HSE06's, plus the 0.01 eV that the coupling adds to the gap in r²SCAN+U on this structure.", "The remaining notes are on the crystal's structure and ground state.", "The crystal lies 104 meV per atom above another structure of this formula, one built by analogy with a form of VSbO₄, in space group I4_1md."]}, "run_times": {"this_property": ["HSE06 single point (12 atoms, 64 k-points, spin-polarised): 23 s on 16 vCPUs (AMD EPYC)."]}}